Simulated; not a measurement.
{"formula": "KBrF2", "space_group": "R-3m", "property": "electric field gradients and quadrupole couplings", "method": {"name": "r²SCAN", "program": "dft", "known_error": "In our tests on 74 crystals, 83 quadrupole couplings of various elements lay typically 10% from the measured ones, and within 25% four times in five, though small ones can be far off."}, "notes": ["The gradients are for atoms at rest. Vzz is the tensor's principal value of largest size. A coupling is the size of eQVzz/h, for the isotope's tabulated quadrupole moment Q (Stone, IAEA, INDC(NDS)-0833, 2021).", "The remaining notes are on the crystal's structure and ground state.", "The gap of a halide in r²SCAN is typically 25 to 35% too narrow, by our tests."], "values": {"sites": {"K": {"Vzz_1e21_V_per_m2": 2.97, "asymmetry": 0.0, "isotope": "39K", "quadrupole_coupling_size_MHz": 4.32, "highest_NQR_line_MHz": 2.16}, "Br": {"Vzz_1e21_V_per_m2": 151, "asymmetry": 0.0, "Vzz_axis": "along c (towards a neighbouring F)", "isotope": "79Br", "quadrupole_coupling_size_MHz": 1125, "highest_NQR_line_MHz": 563}, "F": {"Vzz_1e21_V_per_m2": 19.3, "asymmetry": 0.0}}}, "structure": {"cell": {"a": 4.322, "c": 17.709}, "sites": [["K", "3a", 0, 0, 0], ["Br", "3b", 0, 0, 0.5], ["F", "6c", 0, 0, 0.3882]], "relaxed_in": "r²SCAN", "starting_structure": "a calculated one from the Open Quantum Materials Database"}, "ground_state": {"method": "r²SCAN", "program": "dft", "energy_above_hull_meV_per_atom": 0, "magnetic_order": "none"}, "notes_on_the_results": {"notes": ["By Löwdin's projections, Br's p orbital along the axis of Vzz holds 0.70 electrons, and the two across it 1.99 each on average. These counts move charge from anions to cations, so they compare only between sites with like neighbours, and to about 0.03 electron. In our tests such counts followed large changes of a gradient, but not always those of about 10%."]}, "run_times": {"this_property": ["r²SCAN single point with electric field gradients (4 atoms, 500 k-points): 4 s on 4 vCPUs (Intel Xeon).", "r²SCAN single point (4 atoms, 500 k-points): 5 s on 4 vCPUs (Intel Xeon).", "Together these used 36 vCPU-seconds."]}}